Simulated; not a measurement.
{"formula": "Zr2InS", "space_group": "R3m", "property": "Bader charges", "method": {"name": "r²SCAN, with Bader's analysis of the density", "program": "our DFT code", "known_error": "In our tests on over 100 crystals, our DFT code's and VASP's mean charges of an element differed by 0.01 e in the median, and by about 0.3 e at most, in perchlorates, where our DFT code's match a calculation with all the electrons."}, "notes": ["Sites are numbered by element in the order of the structure's list, and are given only where an element's atoms differ by 0.05 e or more.", "A Bader charge is not an oxidation state: in a salt it's usually smaller, and in an alloy it also counts how the atoms share the space.", "Our own script averages the atoms' charges, and gives any maximum of the density on a bond between two like atoms of a non-metal or metalloid to those atoms.", "Electrons between the atoms, as in an electride, count as an atom's unless the density has a maximum there."], "structure": {"cell": {"a": 3.545, "c": 22.965}, "sites": [["Zr", "3a", 0, 0, 0], ["Zr", "3a", 0, 0, 0.2045], ["In", "3a", 0, 0, 0.4346], ["S", "3a", 0, 0, 0.6022]], "relaxed_in": "r²SCAN", "starting_structure": "a calculated one from the Alexandria database"}, "values": {"mean_charges_e": {"Zr": 1.31, "In": -0.89, "S": -1.72}, "charges_of_unlike_sites_e": {"Zr1": 1.36, "Zr2": 1.26}, "mean_basin_volumes_Å3": {"Zr": 16.8, "In": 29.3, "S": 20.3}}, "ground_state": {"method": "r²SCAN", "program": "our DFT code", "energy_above_hull_meV_per_atom": 114, "magnetic_order": "none"}, "run_times": {"this_property": ["Our DFT code, r²SCAN single point with Bader charges (4 atoms, 2,700 k-points): 53 s on 4 vCPUs (Intel Xeon)."]}}